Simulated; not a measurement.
{"fragment": "Cl", "formula": "Cl", "covered_by": "Si*, 12 in the cell, or 8.9 a nm²", "face": "Mo₃Si(110)", "about": "Part of a network of reactions for the thermal atomic layer deposition of Mo3Si on itself. The slab was cut from the crystal at rev-vdW-DF2's lattice (a = 4.891 Å), and is 6.7 Å thick, with its lowest 44% of atoms held and Si outermost. In rev-vdW-DF2 it had the lowest surface energy of 15 endings of 5 low-index faces that aren't polar, each in its smallest cell, at chemical potentials midway between those of the film's equilibria with its two neighbouring solids. In rev-vdW-DF2's tests of this slab with Cl, CO and an adatom, a finer k-mesh than the energies' moved an energy of adsorption by up to 0.008 eV (0.5%), a wider cell (where the site was the same) by 0.005 eV (0.3%), and more held layers by 0.05 eV (3.1%), where the percentages are of those energies' mean size.", "method": "Plane-wave PAW DFT in our DFT code. rev-vdW-DF2 made the structures and vibrations, from starts that learned potentials proposed, and r²SCAN+rVV10, optB88-vdW and RPBE are single points on those structures. optB88-vdW is close kin to rev-vdW-DF2, so their agreement shows little. RPBE has no dispersion, so it binds large fragments too weakly, to the slab and to each other. A star marks what is adsorbed. Energies are electronic, with no zero-point energy unless they say so. PET-MAD ran with D3 dispersion. The slab is Mo48Si24, with its lowest 32 atoms held, in a cell of 1.35 nm² by 22.5 Å, with a dipole correction. Its k-mesh is 2×2 shifted for structures and 3×3 shifted for energies, which are extrapolated from a Gaussian smearing of 0.2 eV. Each energy had a search for lower electronic states. rev-vdW-DF2's also tested for a magnet, and the other methods have spin only where it found one. In a bond or a structure the slab's atoms are marked (s) and the layer's (l), and z is from the slab's highest atom under the layer alone. Atoms count as bonded within 1.22 times the sum of their covalent radii plus 0.1 Å, and hollows of different stacking aren't told apart. Wavenumbers are with the slab held still, so by the reduced mass the stretch of a bond to one of its atoms is too low, by up to about half where that atom is much the lighter. The layer is held still too, so the stretch of a heavy atom's bond to one of its light atoms can be several times too low. The layer serves as the surface. Its atoms stay near their places in the lowest arrangement found in which all touch the slab, and none of the slab's moves by over about 1.8 Å. Each energy is taken against that layer alone. Whatever the equation names is added to the whole layer. Whether such a layer would form, or last at a process's temperature, isn't tested here.", "the_layer_alone_in_rev-vdW-DF2": {"copies_by_their_bonds": {"Si to 3 Mo and 2 Si": 6, "Si to 2 Mo and 2 Si": 4, "Si to 3 Mo and 1 Si": 2}, "contacts_of_bonding_length_between_copies": {"Si–Si": 9}}, "known_errors": ["Against 9 binding energies of H, O and small molecules on Ru, Rh and Ir, derived from measurements, the mean absolute error was 0.33 eV (29% of the mean size) in rev-vdW-DF2, 0.49 (43%) in r²SCAN+rVV10, 0.33 (29%) in optB88-vdW and 0.29 (25%) in RPBE. In rev-vdW-DF2, all of them were too strong. RPBE's error is mostly that of NH₃ and two alkanes, which it binds too weakly or not at all. In rev-vdW-DF2, 7 differences between them of over 0.2 eV (0.61 on average) were 25% off, and 100% had the right sign. So rev-vdW-DF2 missed our pass mark (0.2 eV and 25%, with differences under 50% off and 85% right in sign). Trends between faces are barely tested. No measured case had a halogen, a precursor or a large ligand, or was on Mo or a compound.", "That check is of clean faces. Among spectators only two values were checked, water's binding among O on Ru and CO's barrier to burning among O on Rh (with 0.44 of a layer, against the measured 0.5), and the mean absolute error was 0.18 eV (20% of the mean size) in rev-vdW-DF2, 0.33 (37%) in r²SCAN+rVV10, 0.18 (21%) in optB88-vdW and 0.27 (30%) in RPBE. These are too few for a pass.", "A lower arrangement may exist. A fragment that is no step's reactant has seldom had such a start.", "Of 161 random states and tops on covered faces, a search twice as long from another seed found one lower by over 0.1 eV for 29 (18%), by 1.12 eV at most, and only a higher one for 25. It found one for 1 of the 2 that had none.", "In 14 random cases with no spin in the narrower cells, VASP's r²SCAN+rVV10 gave the saddles' heights over their two ends within 0.008 eV of this program's on average (1.0% of their mean size), and 0.04 eV at worst."], "search": "The learned potential PET-MAD relaxed 32 starts. Another learned potential relaxed the lowest again, with more starts. DFT relaxed 2 of the proposed structures.", "reaction": "Cl(g) → Cl*", "its_energy_eV": {"covered": {"rev-vdW-DF2": -3.52, "r²SCAN+rVV10": -3.67, "optB88-vdW": -3.51, "RPBE": -3.17, "range": "0.50 eV, 14% of their mean size (0.16 eV without RPBE)", "signs": "agree"}, "clean": {"rev-vdW-DF2": -3.34, "r²SCAN+rVV10": -3.35, "optB88-vdW": -3.31, "RPBE": -2.87}}, "rise_from_the_clean_face_eV": {"rev-vdW-DF2": -0.18, "r²SCAN+rVV10": -0.32, "optB88-vdW": -0.19, "RPBE": -0.29, "range": "0.14 eV, 57% of their mean size (0.14 eV without RPBE)", "signs": "agree"}, "in_rev-vdW-DF2": {"bonded": "Cl to 1 Si", "bonded_on_the_clean_face": "Cl to 1 Mo and 1 Si", "bonds_to_the_slab_Å": {"Cl1–Si(l)": [2.09]}, "bader_charge_e": -0.73, "work_function_eV": {"the_layer_alone": 4.97, "with_it": 5.04}, "structure_Å": "Cl1 0.00 0.00 3.27; Si(l) 0.92 0.05 1.40"}, "run_times": ["a search for a fragment's layers with the learned potential PET-MAD (104 atoms): 2,033 s on 16 vCPUs (AMD EPYC).", "anneals by molecular dynamics, and relaxations with a learned potential, and not DFT (84 atoms): 94 s on one shared H100.", "relaxations with a learned potential, and not DFT, 2 runs (84 to 85 atoms): 1 to 5 s each on one shared H100.", "rev-vdW-DF2 relaxation of a slab in our DFT code, 6 runs (84 to 85 atoms): 54 to 579 s each on 16 vCPUs (AMD EPYC, Intel Xeon).", "rev-vdW-DF2 single point on a slab in our DFT code, with a search for lower electronic states, 3 runs (84 to 85 atoms): 26 to 325 s each on 16 vCPUs (AMD EPYC).", "a search for a fragment's poses with the learned potential PET-MAD (85 atoms): 55 s on 16 vCPUs (AMD EPYC).", "r²SCAN+rVV10 single point on a slab in our DFT code, with a search for lower electronic states, 2 runs (84 to 85 atoms): 130 to 214 s each on 16 vCPUs (AMD EPYC).", "optB88-vdW single point on a slab in our DFT code, with a search for lower electronic states, 2 runs (84 to 85 atoms): 60 to 80 s each on 16 vCPUs (AMD EPYC, Intel Xeon).", "RPBE single point on a slab in our DFT code, with a search for lower electronic states, 2 runs (84 to 85 atoms): 43 to 48 s each on 16 vCPUs (AMD EPYC).", "rev-vdW-DF2 force constants of an adsorbate by finite differences in our DFT code (85 atoms): 110 s on 16 vCPUs (AMD EPYC)."]}